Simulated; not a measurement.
{"formula": "C13H15N2O5PS", "space_group": "P-1", "property": "refractive index and optical absorption", "method": {"name": "r²SCAN+rVV10 by independent particles, moved to HSE06's gap, without excitons, local fields, phonons or spin–orbit coupling", "program": "dft", "known_error": "In our tests on three crystals of molecules or rare-gas atoms the refractive index was 6 to 9% too high, partly because their relaxed cells are denser than the measured ones."}, "notes": ["Local fields, which are strong in a molecule or a molecular ion, would lower the index most along its bonds, and can halve the birefringence, though they hardly changed a carbonate's.", "The onsets rest on HSE06's gap, which is too narrow in such crystals, and leave out excitons, which lower a real edge and so take back much of that error, or reverse it. In our two tests, that gap lay 0.3 and 0.4 eV above the measured edge of absorption.", "Coordinates of k are in the reciprocal axes of the conventional cell.", "The remaining notes are on the crystal's structure and ground state.", "In a crystal of molecules, the gap in r²SCAN+rVV10 was typically 35 to 45% narrower than by G₀W₀ in our tests."], "caution": "The crystal's structure or ground state is in some doubt; see the notes after the results.", "values": {"refractive_index_at_long_wavelengths": 1.76, "electronic_permittivity": 3.08, "refractive_index_at_589_nm": 1.8, "refractive_index_at_589_nm_by_polarisation": {"at 25° from a": 1.6, "at 39° from c": 1.86, "at 30° from b": 1.93}, "birefringence_at_long_wavelengths": 0.29, "birefringence_at_589_nm": 0.334, "abbe_number": 22, "onset_of_direct_absorption_at_1_per_μm_eV": 4.09, "onset_above_band_gap_eV": 0.15, "onset_of_direct_absorption_at_10_per_μm_eV": 4.16, "direct_absorption_at_589_nm_per_μm": 0, "efficiency_of_an_ideal_solar_cell_0.5_μm_thick_by_direct_absorption_percent": 0.0}, "structure": {"cell": {"a": 7.103, "b": 7.475, "c": 15.515, "alpha": 92.91, "beta": 101.5, "gamma": 114.84}, "sites": [["C", "2i", 0.0939, 0.1018, 0.2416], ["C", "2i", 0.1243, 0.6753, 0.8708], ["C", "2i", 0.1036, 0.8219, 0.31], ["C", "2i", 0.1304, 0.0132, 0.3233], ["C", "2i", 0.1964, 0.1191, 0.4133], ["C", "2i", 0.204, 0.8096, 0.4611], ["C", "2i", 0.2728, 0.2834, 0.0156], ["C", "2i", 0.2351, 0.0051, 0.4828], ["C", "2i", 0.2431, 0.6978, 0.5251], ["C", "2i", 0.3071, 0.0898, 0.5727], ["C", "2i", 0.3129, 0.7849, 0.6134], ["C", "2i", 0.3446, 0.9805, 0.6373], ["C", "2i", 0.43, 0.8937, 0.1174], ["H", "2i", 0.0555, 0.7381, 0.2441], ["H", "2i", 0.1202, 0.5673, 0.9158], ["H", "2i", 0.1493, 0.3549, 0.3218], ["H", "2i", 0.1742, 0.8209, 0.9095], ["H", "2i", 0.1778, 0.155, 0.0441], ["H", "2i", 0.2139, 0.2584, 0.9437], ["H", "2i", 0.2372, 0.6836, 0.8309], ["H", "2i", 0.2225, 0.5486, 0.5049], ["H", "2i", 0.3338, 0.2424, 0.5898], ["H", "2i", 0.3925, 0.8669, 0.0448], ["H", "2i", 0.3467, 0.701, 0.6643], ["H", "2i", 0.4413, 0.3144, 0.0339], ["H", "2i", 0.4004, 0.0482, 0.7065], ["H", "2i", 0.4111, 1.024, 0.14], ["H", "2i", 0.4072, 0.0869, 0.8555], ["P", "2i", 0.3034, 0.5274, 0.1522], ["O", "2i", 0.0565, 0.0153, 0.1662], ["O", "2i", 0.1349, 0.7186, 0.3739], ["O", "2i", 0.251, 0.4569, 0.0482], ["O", "2i", 0.2209, 0.292, 0.4315], ["O", "2i", 0.2803, 0.7293, 0.1492], ["N", "2i", 0.0881, 0.3929, 0.1883], ["N", "2i", 0.1038, 0.2862, 0.2574], ["S", "2i", 0.4325, 0.4556, 0.7774]], "relaxed_in": "r²SCAN+rVV10", "starting_structure": "a measured one from the Crystallography Open Database"}, "ground_state": {"method": "r²SCAN+rVV10", "program": "dft", "energy_above_hull_meV_per_atom": 286, "magnetic_order": "none"}, "notes_on_the_results": {"notes": ["Every transition is moved up by 0.84 eV, which makes the least direct gap 4.09 eV, as in HSE06. The band gap in HSE06 is 3.95 eV, and without phonons nothing is absorbed between the two.", "The transition across r²SCAN+rVV10's least direct gap, at a point near k = (−0.08, 0.05, 0.04), is weak: its Kane energy 2|p|²/m is 0.10 eV, as a mean over polarisations. That is summed over the 2 transitions within about 0.03 eV of the lowest. The first transition at that point whose mean Kane energy is 1 eV or more lies 0.70 eV higher. But absorption is strong just above that gap, so the transition across the least direct gap doesn't describe the edge.", "Some polarisation reaches 1 per μm at 4.09 eV, and at 4.32 eV all of them do, a spread of 0.23 eV. The first polarisation lies at 53° from b and the last at 38° from c, 87° apart.", "Up to 11 eV, the mean ε₂, smoothed by 0.1 eV, has peaks of 1.6 at 4.3 eV, 2.9 at 5.2 eV, 2.2 at 7.6 eV and 1.6 at 9.9 eV.", "The remaining notes are on the crystal's structure and ground state.", "The crystal's relaxation moved far from the starting structure.", "Its volume ends 7% smaller than in the measured structure from which it began. The calculation leaves out thermal and zero-point expansion."]}, "run_times": {"this_property": ["HSE06 single point with band energies (74 atoms, 12 k-points, bands at 8 k-points): 37 s on 32 vCPUs (AMD EPYC).", "r²SCAN+rVV10 single point with independent-particle optics (74 atoms, 30 k-points, 295 bands, k·p interpolation between the k-points): 59 s on 16 vCPUs (AMD EPYC).", "r²SCAN+rVV10 single point with independent-particle optics (74 atoms, 30 k-points, 1 k-point for the optics, 103 empty bands): 55 s on 16 vCPUs (AMD EPYC).", "Together these used 50 vCPU-minutes."]}}